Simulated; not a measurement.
{"series": "A molecule breaks one of a surface atom's bonds (the etchant: H₂O; the proton's relay: none; the surface: Si(111), with one X on each top Si atom; the site: 1; the bond: to X; the atom's end groups: X; the atom's bonds to the solid: 3)", "what_changes": "the halogen X", "about": "These values are gathered from the members' own records, and the series may have further members that aren't given here. A pair of members is compared in the methods that have both. The methods disagree on it if two put it in opposite orders, each by more than any stated margin, and it's otherwise too close to tell if one is within that margin. Signs are counted likewise. A percentage is null where the mean size is within the margin. Agreement between methods doesn't show that they're right.", "quantities": [{"quantity": "the barrier from the lowest earlier minimum on the surface to the saddle, in eV", "methods_and_checks": ["Plane-wave PAW DFT on slabs in VASP 6.6.1, with no zero-point terms. A learned potential proposed the structures, r²SCAN+rVV10 converged them, and any other method is a single point on those. Where 17 saddles from the same search were set against experiments, mostly for small molecules on silicon and metals, r²SCAN+rVV10's energy from the gas was off by 0.38 eV on average (70% of their mean size), and too low in 16. Against seven measured activation energies of eliminations from silanes, halodisilanes and germanes in the gas, r²SCAN+rVV10 with zero-point terms was off by 0.18 eV on average (8%), and missed our mark on the changes between like reactions (0.28 eV off, or about 100% of their mean size). On those molecules ωB97M-V (7%) and CCSD(T) (5%) met our marks. The highest step of one atom's removal didn't predict the measured activation energies of eight whole etches of Si and SiO₂, and missed our mark. Three of those, all by halogens or their atoms, had a stage for which no path to a stable product was found, and the other five were off by 0.8 eV on average (about 80%). These checks, and any counts of repeated searches, are from calculations in our DFT code, another code. The quickest 26 of 28 steps that were searched afresh in both codes had the same sort of outcome, though in one a search found only a part of the path. Their r²SCAN+rVV10 barriers and other energies differed by a mean 0.018 eV (under 2%), and by at most 0.05 eV but for two reaction energies (0.13 and 0.28 eV), whose searches probably found different products. The other 2 weren't compared. RPBE has no dispersion term, so can put a state that dispersion binds, as it does a large adsorbed molecule, far too high. The methods' agreement is therefore also counted without it. A value “on a cluster” is a hybrid's on the slab, corrected to the named method on a cluster that is cut from it, and so isn't independent of that hybrid's."], "members": [{"member": "F", "note": "Its own record lists a doubt.", "r²SCAN+rVV10": 0.92, "CCSD(T) on a cluster": 1.11, "HSE06-D3(BJ)": 0.94, "rev-vdW-DF2": 0.8, "RPBE": 0.93, "ωB97M-V on a cluster": 0.99}, {"member": "Cl", "r²SCAN+rVV10": 1.09, "CCSD(T) on a cluster": 1.29, "HSE06-D3(BJ)": 1.17, "rev-vdW-DF2": 1.01, "RPBE": 1.69, "ωB97M-V on a cluster": 1.18}, {"member": "Br", "note": "Its own record lists a doubt.", "r²SCAN+rVV10": 1.6, "CCSD(T) on a cluster": 1.81, "HSE06-D3(BJ)": 1.68, "rev-vdW-DF2": 1.5, "RPBE": 2.07, "ωB97M-V on a cluster": 1.7}], "agreement": {"margin": 0.03, "all methods but CCSD(T) on a cluster and RPBE and ωB97M-V on a cluster": {"on_each_member's_sign": {"agree": 3, "disagree": 0}, "on_each_pair's_order": {"agree": 3, "disagree": 0}}, "all methods": {"on_each_member's_sign": {"agree": 3, "disagree": 0}, "on_each_pair's_order": {"agree": 3, "disagree": 0}}, "HSE06-D3(BJ) against r²SCAN+rVV10": {"on_each_member's_sign": {"agree": 3, "disagree": 0}, "on_each_pair's_order": {"agree": 3, "disagree": 0}, "mean_difference": 0.06, "mean_absolute_difference_as_percent_of_the_mean_size": 5.0, "mean_absolute_difference_in_changes_between_members_as_percent_of_their_mean_size": 8.8}, "rev-vdW-DF2 against r²SCAN+rVV10": {"on_each_member's_sign": {"agree": 3, "disagree": 0}, "on_each_pair's_order": {"agree": 3, "disagree": 0}, "mean_difference": -0.1, "mean_absolute_difference_as_percent_of_the_mean_size": 8.3, "mean_absolute_difference_in_changes_between_members_as_percent_of_their_mean_size": 5.9}, "CCSD(T) on a cluster against r²SCAN+rVV10": {"on_each_member's_sign": {"agree": 3, "disagree": 0}, "on_each_pair's_order": {"agree": 3, "disagree": 0}, "mean_difference": 0.2, "mean_absolute_difference_as_percent_of_the_mean_size": 16.6, "mean_absolute_difference_in_changes_between_members_as_percent_of_their_mean_size": 2.9}, "RPBE against r²SCAN+rVV10": {"on_each_member's_sign": {"agree": 3, "disagree": 0}, "on_each_pair's_order": {"agree": 3, "disagree": 0}, "mean_difference": 0.36, "mean_absolute_difference_as_percent_of_the_mean_size": 29.9, "mean_absolute_difference_in_changes_between_members_as_percent_of_their_mean_size": 86.8}, "ωB97M-V on a cluster against r²SCAN+rVV10": {"on_each_member's_sign": {"agree": 3, "disagree": 0}, "on_each_pair's_order": {"agree": 3, "disagree": 0}, "mean_difference": 0.0867, "mean_absolute_difference_as_percent_of_the_mean_size": 7.2, "mean_absolute_difference_in_changes_between_members_as_percent_of_their_mean_size": 4.4}}}, {"quantity": "the largest rise on the whole way from the reactants to the products, any desorption included, in eV", "methods_and_checks": ["Plane-wave PAW DFT on slabs in VASP 6.6.1, with no zero-point terms. A learned potential proposed the structures, r²SCAN+rVV10 converged them, and any other method is a single point on those. Where 17 saddles from the same search were set against experiments, mostly for small molecules on silicon and metals, r²SCAN+rVV10's energy from the gas was off by 0.38 eV on average (70% of their mean size), and too low in 16. Against seven measured activation energies of eliminations from silanes, halodisilanes and germanes in the gas, r²SCAN+rVV10 with zero-point terms was off by 0.18 eV on average (8%), and missed our mark on the changes between like reactions (0.28 eV off, or about 100% of their mean size). On those molecules ωB97M-V (7%) and CCSD(T) (5%) met our marks. The highest step of one atom's removal didn't predict the measured activation energies of eight whole etches of Si and SiO₂, and missed our mark. Three of those, all by halogens or their atoms, had a stage for which no path to a stable product was found, and the other five were off by 0.8 eV on average (about 80%). These checks, and any counts of repeated searches, are from calculations in our DFT code, another code. The quickest 26 of 28 steps that were searched afresh in both codes had the same sort of outcome, though in one a search found only a part of the path. Their r²SCAN+rVV10 barriers and other energies differed by a mean 0.018 eV (under 2%), and by at most 0.05 eV but for two reaction energies (0.13 and 0.28 eV), whose searches probably found different products. The other 2 weren't compared. RPBE has no dispersion term, so can put a state that dispersion binds, as it does a large adsorbed molecule, far too high. The methods' agreement is therefore also counted without it. A value “on a cluster” is a hybrid's on the slab, corrected to the named method on a cluster that is cut from it, and so isn't independent of that hybrid's."], "members": [{"member": "F", "note": "Its own record lists a doubt.", "r²SCAN+rVV10": 0.92, "CCSD(T) on a cluster": 1.11, "HSE06-D3(BJ)": 0.94, "rev-vdW-DF2": 0.8, "RPBE": 1.19, "ωB97M-V on a cluster": 0.99}, {"member": "Cl", "r²SCAN+rVV10": 1.09, "CCSD(T) on a cluster": 1.29, "HSE06-D3(BJ)": 1.17, "rev-vdW-DF2": 1.01, "RPBE": 1.74, "ωB97M-V on a cluster": 1.18}, {"member": "Br", "note": "Its own record lists a doubt.", "r²SCAN+rVV10": 1.6, "CCSD(T) on a cluster": 1.81, "HSE06-D3(BJ)": 1.68, "rev-vdW-DF2": 1.5, "RPBE": 2.07, "ωB97M-V on a cluster": 1.7}], "agreement": {"margin": 0.03, "all methods but CCSD(T) on a cluster and RPBE and ωB97M-V on a cluster": {"on_each_member's_sign": {"agree": 3, "disagree": 0}, "on_each_pair's_order": {"agree": 3, "disagree": 0}}, "all methods": {"on_each_member's_sign": {"agree": 3, "disagree": 0}, "on_each_pair's_order": {"agree": 3, "disagree": 0}}, "HSE06-D3(BJ) against r²SCAN+rVV10": {"on_each_member's_sign": {"agree": 3, "disagree": 0}, "on_each_pair's_order": {"agree": 3, "disagree": 0}, "mean_difference": 0.06, "mean_absolute_difference_as_percent_of_the_mean_size": 5.0, "mean_absolute_difference_in_changes_between_members_as_percent_of_their_mean_size": 8.8}, "rev-vdW-DF2 against r²SCAN+rVV10": {"on_each_member's_sign": {"agree": 3, "disagree": 0}, "on_each_pair's_order": {"agree": 3, "disagree": 0}, "mean_difference": -0.1, "mean_absolute_difference_as_percent_of_the_mean_size": 8.3, "mean_absolute_difference_in_changes_between_members_as_percent_of_their_mean_size": 5.9}, "CCSD(T) on a cluster against r²SCAN+rVV10": {"on_each_member's_sign": {"agree": 3, "disagree": 0}, "on_each_pair's_order": {"agree": 3, "disagree": 0}, "mean_difference": 0.2, "mean_absolute_difference_as_percent_of_the_mean_size": 16.6, "mean_absolute_difference_in_changes_between_members_as_percent_of_their_mean_size": 2.9}, "RPBE against r²SCAN+rVV10": {"on_each_member's_sign": {"agree": 3, "disagree": 0}, "on_each_pair's_order": {"agree": 3, "disagree": 0}, "mean_difference": 0.463, "mean_absolute_difference_as_percent_of_the_mean_size": 38.5, "mean_absolute_difference_in_changes_between_members_as_percent_of_their_mean_size": 55.9}, "ωB97M-V on a cluster against r²SCAN+rVV10": {"on_each_member's_sign": {"agree": 3, "disagree": 0}, "on_each_pair's_order": {"agree": 3, "disagree": 0}, "mean_difference": 0.0867, "mean_absolute_difference_as_percent_of_the_mean_size": 7.2, "mean_absolute_difference_in_changes_between_members_as_percent_of_their_mean_size": 4.4}}}, {"quantity": "the saddle's energy from the gas, in eV", "methods_and_checks": ["Plane-wave PAW DFT on slabs in VASP 6.6.1, with no zero-point terms. A learned potential proposed the structures, r²SCAN+rVV10 converged them, and any other method is a single point on those. Where 17 saddles from the same search were set against experiments, mostly for small molecules on silicon and metals, r²SCAN+rVV10's energy from the gas was off by 0.38 eV on average (70% of their mean size), and too low in 16. Against seven measured activation energies of eliminations from silanes, halodisilanes and germanes in the gas, r²SCAN+rVV10 with zero-point terms was off by 0.18 eV on average (8%), and missed our mark on the changes between like reactions (0.28 eV off, or about 100% of their mean size). On those molecules ωB97M-V (7%) and CCSD(T) (5%) met our marks. The highest step of one atom's removal didn't predict the measured activation energies of eight whole etches of Si and SiO₂, and missed our mark. Three of those, all by halogens or their atoms, had a stage for which no path to a stable product was found, and the other five were off by 0.8 eV on average (about 80%). These checks, and any counts of repeated searches, are from calculations in our DFT code, another code. The quickest 26 of 28 steps that were searched afresh in both codes had the same sort of outcome, though in one a search found only a part of the path. Their r²SCAN+rVV10 barriers and other energies differed by a mean 0.018 eV (under 2%), and by at most 0.05 eV but for two reaction energies (0.13 and 0.28 eV), whose searches probably found different products. The other 2 weren't compared. RPBE has no dispersion term, so can put a state that dispersion binds, as it does a large adsorbed molecule, far too high. The methods' agreement is therefore also counted without it. A value “on a cluster” is a hybrid's on the slab, corrected to the named method on a cluster that is cut from it, and so isn't independent of that hybrid's."], "members": [{"member": "F", "note": "Its own record lists a doubt.", "r²SCAN+rVV10": 0.63, "CCSD(T) on a cluster": 0.93, "HSE06-D3(BJ)": 0.76, "rev-vdW-DF2": 0.58, "RPBE": 1.19, "ωB97M-V on a cluster": 0.78}, {"member": "Cl", "r²SCAN+rVV10": 0.95, "CCSD(T) on a cluster": 1.19, "HSE06-D3(BJ)": 1.06, "rev-vdW-DF2": 0.9, "RPBE": 1.74, "ωB97M-V on a cluster": 1.08}, {"member": "Br", "note": "Its own record lists a doubt.", "r²SCAN+rVV10": 1.42, "CCSD(T) on a cluster": 1.67, "HSE06-D3(BJ)": 1.54, "rev-vdW-DF2": 1.35, "RPBE": 2.1, "ωB97M-V on a cluster": 1.56}], "agreement": {"margin": 0.03, "all methods but CCSD(T) on a cluster and RPBE and ωB97M-V on a cluster": {"on_each_member's_sign": {"agree": 3, "disagree": 0}, "on_each_pair's_order": {"agree": 3, "disagree": 0}}, "all methods": {"on_each_member's_sign": {"agree": 3, "disagree": 0}, "on_each_pair's_order": {"agree": 3, "disagree": 0}}, "HSE06-D3(BJ) against r²SCAN+rVV10": {"on_each_member's_sign": {"agree": 3, "disagree": 0}, "on_each_pair's_order": {"agree": 3, "disagree": 0}, "mean_difference": 0.12, "mean_absolute_difference_as_percent_of_the_mean_size": 12.0, "mean_absolute_difference_in_changes_between_members_as_percent_of_their_mean_size": 2.5}, "rev-vdW-DF2 against r²SCAN+rVV10": {"on_each_member's_sign": {"agree": 3, "disagree": 0}, "on_each_pair's_order": {"agree": 3, "disagree": 0}, "mean_difference": -0.0567, "mean_absolute_difference_as_percent_of_the_mean_size": 5.7, "mean_absolute_difference_in_changes_between_members_as_percent_of_their_mean_size": 2.5}, "CCSD(T) on a cluster against r²SCAN+rVV10": {"on_each_member's_sign": {"agree": 3, "disagree": 0}, "on_each_pair's_order": {"agree": 3, "disagree": 0}, "mean_difference": 0.263, "mean_absolute_difference_as_percent_of_the_mean_size": 26.3, "mean_absolute_difference_in_changes_between_members_as_percent_of_their_mean_size": 7.6}, "RPBE against r²SCAN+rVV10": {"on_each_member's_sign": {"agree": 3, "disagree": 0}, "on_each_pair's_order": {"agree": 3, "disagree": 0}, "mean_difference": 0.677, "mean_absolute_difference_as_percent_of_the_mean_size": 67.7, "mean_absolute_difference_in_changes_between_members_as_percent_of_their_mean_size": 29.1}, "ωB97M-V on a cluster against r²SCAN+rVV10": {"on_each_member's_sign": {"agree": 3, "disagree": 0}, "on_each_pair's_order": {"agree": 3, "disagree": 0}, "mean_difference": 0.14, "mean_absolute_difference_as_percent_of_the_mean_size": 14.0, "mean_absolute_difference_in_changes_between_members_as_percent_of_their_mean_size": 2.5}}}, {"quantity": "the adsorption energy, in eV", "methods_and_checks": ["Plane-wave PAW DFT on slabs in VASP 6.6.1, with no zero-point terms. A learned potential proposed the structures, r²SCAN+rVV10 converged them, and any other method is a single point on those. Where 17 saddles from the same search were set against experiments, mostly for small molecules on silicon and metals, r²SCAN+rVV10's energy from the gas was off by 0.38 eV on average (70% of their mean size), and too low in 16. Against seven measured activation energies of eliminations from silanes, halodisilanes and germanes in the gas, r²SCAN+rVV10 with zero-point terms was off by 0.18 eV on average (8%), and missed our mark on the changes between like reactions (0.28 eV off, or about 100% of their mean size). On those molecules ωB97M-V (7%) and CCSD(T) (5%) met our marks. The highest step of one atom's removal didn't predict the measured activation energies of eight whole etches of Si and SiO₂, and missed our mark. Three of those, all by halogens or their atoms, had a stage for which no path to a stable product was found, and the other five were off by 0.8 eV on average (about 80%). These checks, and any counts of repeated searches, are from calculations in our DFT code, another code. The quickest 26 of 28 steps that were searched afresh in both codes had the same sort of outcome, though in one a search found only a part of the path. Their r²SCAN+rVV10 barriers and other energies differed by a mean 0.018 eV (under 2%), and by at most 0.05 eV but for two reaction energies (0.13 and 0.28 eV), whose searches probably found different products. The other 2 weren't compared. RPBE has no dispersion term, so can put a state that dispersion binds, as it does a large adsorbed molecule, far too high. The methods' agreement is therefore also counted without it. A value “on a cluster” is a hybrid's on the slab, corrected to the named method on a cluster that is cut from it, and so isn't independent of that hybrid's."], "members": [{"member": "F", "note": "Its own record lists a doubt.", "r²SCAN+rVV10": -0.29, "CCSD(T) on a cluster": -0.18, "HSE06-D3(BJ)": -0.18, "rev-vdW-DF2": -0.22, "RPBE": 0.27, "ωB97M-V on a cluster": -0.22}, {"member": "Cl", "r²SCAN+rVV10": -0.14, "CCSD(T) on a cluster": -0.1, "HSE06-D3(BJ)": -0.11, "rev-vdW-DF2": -0.11, "RPBE": 0.05, "ωB97M-V on a cluster": -0.11}, {"member": "Br", "note": "Its own record lists a doubt.", "r²SCAN+rVV10": -0.17, "CCSD(T) on a cluster": -0.14, "HSE06-D3(BJ)": -0.15, "rev-vdW-DF2": -0.15, "RPBE": 0.03, "ωB97M-V on a cluster": -0.14}], "agreement": {"margin": 0.03, "all methods but CCSD(T) on a cluster and RPBE and ωB97M-V on a cluster": {"on_each_member's_sign": {"agree": 3, "disagree": 0}, "on_each_pair's_order": {"agree": 1, "disagree": 0, "too_close_to_tell": 2}}, "all methods": {"on_each_member's_sign": {"agree": 0, "disagree": 2, "too_close_to_tell": 1}, "on_each_pair's_order": {"agree": 0, "disagree": 2, "too_close_to_tell": 1}}, "HSE06-D3(BJ) against r²SCAN+rVV10": {"on_each_member's_sign": {"agree": 3, "disagree": 0}, "on_each_pair's_order": {"agree": 1, "disagree": 0, "too_close_to_tell": 2}, "mean_difference": 0.0533, "mean_absolute_difference_as_percent_of_the_mean_size": 26.7, "mean_absolute_difference_in_changes_between_members_as_percent_of_their_mean_size": 60.0}, "rev-vdW-DF2 against r²SCAN+rVV10": {"on_each_member's_sign": {"agree": 3, "disagree": 0}, "on_each_pair's_order": {"agree": 2, "disagree": 0, "too_close_to_tell": 1}, "mean_difference": 0.04, "mean_absolute_difference_as_percent_of_the_mean_size": 20.0, "mean_absolute_difference_in_changes_between_members_as_percent_of_their_mean_size": 33.3}, "CCSD(T) on a cluster against r²SCAN+rVV10": {"on_each_member's_sign": {"agree": 3, "disagree": 0}, "on_each_pair's_order": {"agree": 2, "disagree": 0, "too_close_to_tell": 1}, "mean_difference": 0.06, "mean_absolute_difference_as_percent_of_the_mean_size": 30.0, "mean_absolute_difference_in_changes_between_members_as_percent_of_their_mean_size": 53.3}, "RPBE against r²SCAN+rVV10": {"on_each_member's_sign": {"agree": 0, "disagree": 2, "too_close_to_tell": 1}, "on_each_pair's_order": {"agree": 0, "disagree": 2, "too_close_to_tell": 1}, "mean_difference": 0.317, "mean_absolute_difference_as_percent_of_the_mean_size": 158.3, "mean_absolute_difference_in_changes_between_members_as_percent_of_their_mean_size": 246.7}, "ωB97M-V on a cluster against r²SCAN+rVV10": {"on_each_member's_sign": {"agree": 3, "disagree": 0}, "on_each_pair's_order": {"agree": 2, "disagree": 0, "too_close_to_tell": 1}, "mean_difference": 0.0433, "mean_absolute_difference_as_percent_of_the_mean_size": 21.7, "mean_absolute_difference_in_changes_between_members_as_percent_of_their_mean_size": 26.7}}}, {"quantity": "the reaction energy, in eV", "methods_and_checks": ["Plane-wave PAW DFT on slabs in VASP 6.6.1, with no zero-point terms. A learned potential proposed the structures, r²SCAN+rVV10 converged them, and any other method is a single point on those. Where 17 saddles from the same search were set against experiments, mostly for small molecules on silicon and metals, r²SCAN+rVV10's energy from the gas was off by 0.38 eV on average (70% of their mean size), and too low in 16. Against seven measured activation energies of eliminations from silanes, halodisilanes and germanes in the gas, r²SCAN+rVV10 with zero-point terms was off by 0.18 eV on average (8%), and missed our mark on the changes between like reactions (0.28 eV off, or about 100% of their mean size). On those molecules ωB97M-V (7%) and CCSD(T) (5%) met our marks. The highest step of one atom's removal didn't predict the measured activation energies of eight whole etches of Si and SiO₂, and missed our mark. Three of those, all by halogens or their atoms, had a stage for which no path to a stable product was found, and the other five were off by 0.8 eV on average (about 80%). These checks, and any counts of repeated searches, are from calculations in our DFT code, another code. The quickest 26 of 28 steps that were searched afresh in both codes had the same sort of outcome, though in one a search found only a part of the path. Their r²SCAN+rVV10 barriers and other energies differed by a mean 0.018 eV (under 2%), and by at most 0.05 eV but for two reaction energies (0.13 and 0.28 eV), whose searches probably found different products. The other 2 weren't compared. RPBE has no dispersion term, so can put a state that dispersion binds, as it does a large adsorbed molecule, far too high. The methods' agreement is therefore also counted without it. A value “on a cluster” is a hybrid's on the slab, corrected to the named method on a cluster that is cut from it, and so isn't independent of that hybrid's."], "members": [{"member": "F", "note": "Its own record lists a doubt.", "r²SCAN+rVV10": 0.27, "CCSD(T) on a cluster": 0.25, "HSE06-D3(BJ)": 0.22, "rev-vdW-DF2": 0.24, "RPBE": 0.33, "ωB97M-V on a cluster": 0.25}, {"member": "Cl", "r²SCAN+rVV10": 0.1, "CCSD(T) on a cluster": 0.14, "HSE06-D3(BJ)": 0.21, "rev-vdW-DF2": 0.14, "RPBE": 0.02, "ωB97M-V on a cluster": 0.15}, {"member": "Br", "note": "Its own record lists a doubt.", "r²SCAN+rVV10": 0.06, "CCSD(T) on a cluster": 0.18, "HSE06-D3(BJ)": 0.27, "rev-vdW-DF2": 0.13, "RPBE": -0.11, "ωB97M-V on a cluster": 0.18}], "agreement": {"margin": 0.03, "all methods but CCSD(T) on a cluster and RPBE and ωB97M-V on a cluster": {"on_each_member's_sign": {"agree": 3, "disagree": 0}, "on_each_pair's_order": {"agree": 0, "disagree": 2, "too_close_to_tell": 1}}, "all methods": {"on_each_member's_sign": {"agree": 1, "disagree": 1, "too_close_to_tell": 1}, "on_each_pair's_order": {"agree": 0, "disagree": 2, "too_close_to_tell": 1}}, "HSE06-D3(BJ) against r²SCAN+rVV10": {"on_each_member's_sign": {"agree": 3, "disagree": 0}, "on_each_pair's_order": {"agree": 0, "disagree": 2, "too_close_to_tell": 1}, "mean_difference": 0.09, "mean_absolute_difference_as_percent_of_the_mean_size": 86.0, "mean_absolute_difference_in_changes_between_members_as_percent_of_their_mean_size": 123.8}, "rev-vdW-DF2 against r²SCAN+rVV10": {"on_each_member's_sign": {"agree": 3, "disagree": 0}, "on_each_pair's_order": {"agree": 2, "disagree": 0, "too_close_to_tell": 1}, "mean_difference": 0.0267, "mean_absolute_difference_as_percent_of_the_mean_size": 32.6, "mean_absolute_difference_in_changes_between_members_as_percent_of_their_mean_size": 47.6}, "CCSD(T) on a cluster against r²SCAN+rVV10": {"on_each_member's_sign": {"agree": 3, "disagree": 0}, "on_each_pair's_order": {"agree": 2, "disagree": 1}, "mean_difference": 0.0467, "mean_absolute_difference_as_percent_of_the_mean_size": 41.9, "mean_absolute_difference_in_changes_between_members_as_percent_of_their_mean_size": 66.7}, "RPBE against r²SCAN+rVV10": {"on_each_member's_sign": {"agree": 1, "disagree": 1, "too_close_to_tell": 1}, "on_each_pair's_order": {"agree": 3, "disagree": 0}, "mean_difference": -0.0633, "mean_absolute_difference_as_percent_of_the_mean_size": 72.1, "mean_absolute_difference_in_changes_between_members_as_percent_of_their_mean_size": 109.5}, "ωB97M-V on a cluster against r²SCAN+rVV10": {"on_each_member's_sign": {"agree": 3, "disagree": 0}, "on_each_pair's_order": {"agree": 2, "disagree": 0, "too_close_to_tell": 1}, "mean_difference": 0.05, "mean_absolute_difference_as_percent_of_the_mean_size": 44.2, "mean_absolute_difference_in_changes_between_members_as_percent_of_their_mean_size": 66.7}}}]}